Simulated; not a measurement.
{"formula": "Ta3VMo", "space_group": "C2/m", "property": "orbital make-up of the electronic states", "method": {"name": "r²SCAN, with Löwdin's projections of the states", "program": "our DFT code", "known_error": "In our tests on 61 crystals, our DFT code and VASP agreed within 0.05 eV on a centre and 1 point on a share nine times in ten, but another choice of orbitals often changes a share by 10 to 60% of itself, and typically moves a centre by 0.1 eV, or by 0.3 for an early metal's d and 0.7 for a metal's p."}, "notes": ["Our DFT code projects the states on free atoms' orbitals, made orthogonal by Löwdin's method, and our own script averages over energy, so counts and shares are approximate.", "A shell's centre is the mean energy of the middle 80% of its filled states, over all its element's atoms, and its marks are the means around their 10% and 90% points. Its count includes its share of the bonds, so a formally empty shell has one too.", "Energies are from the Fermi level, and states are counted down to −17 eV. A shell may have gaps between its marks, so its centre is a mean and needn't be a level. Weight in a distant band can pull a mark far out, and the centre too.", "Densities of states are of both spins, and are converged to about 5%, except beside narrow peaks and in dips. Those at the Fermi level are averaged over about 0.1 eV, so beside a steep edge they take in its tail.", "The rest of the states lies in shells that aren't named, such as most elements' outer s, or in no orbital, as between the atoms. Most metals' empty p shells aren't projected on, so their neighbours' counts and shares take in part of that weight.", "These states are calculated without spin–orbit coupling, which would split Ta 5d.", "The remaining notes are on the crystal's structure and ground state.", "r²SCAN can give a metal moments that are too large, or that the real one lacks, and can choose the wrong order."], "values": {"filled_shells": {"Ta 5d": {"electrons_per_atom": 4.0, "centre_eV": -1.99, "lower_mark_eV": -3.9, "upper_mark_eV": -0.5}, "V 3d": {"electrons_per_atom": 3.9, "centre_eV": -1.38, "lower_mark_eV": -3.2, "upper_mark_eV": -0.3}, "Mo 4d": {"electrons_per_atom": 5.4, "centre_eV": -2.05, "lower_mark_eV": -3.9, "upper_mark_eV": -0.6}}, "states_at_the_fermi_level_per_eV_per_atom": 0.8, "mean_states_per_eV_per_atom_in_ranges_from_the_fermi_level": {"−1.5 to 0 eV": 1.31, "−0.3 to 0 eV": 0.93, "0 to 0.3 eV": 0.79, "0 to 1.5 eV": 0.56}, "shares_at_the_fermi_level_percent": {"Ta 5d": 47, "V 3d": 25, "Mo 4d": 12, "the rest": 16}, "states_at_the_fermi_level_per_eV_per_atom_of_its_element": {"Ta 5d": 0.62, "V 3d": 1.01, "Mo 4d": 0.48}}, "structure": {"cell": {"a": 13.261, "b": 4.547, "c": 5.607, "beta": 97.6}, "sites": [["Ta", "4i", 0.0065, 0, 0.2543], ["Ta", "4i", 0.202, 0, 0.6513], ["Ta", "4i", 0.395, 0, 0.0471], ["V", "4i", 0.4049, 0, 0.5433], ["Mo", "4i", 0.1994, 0, 0.1548]], "relaxed_in": "r²SCAN", "starting_structure": "a calculated one from the Alexandria database"}, "ground_state": {"method": "r²SCAN", "program": "our DFT code", "energy_above_hull_meV_per_atom": 48, "magnetic_order": "antiferromagnetic"}, "notes_on_the_results": {"notes": ["Within 1.5 eV of the Fermi level the density of states, per eV and atom and averaged over about 0.1 eV, is highest (1.58) at −0.70 eV. It stays above half of that from −2.12 to +0.23 eV, which reaches beyond those 1.5 eV. Within 1.5 eV of the Fermi level it is lowest (0.38) at +1.05 eV."]}, "run_times": {"this_property": ["Our DFT code, r²SCAN single point with density of states (20 atoms, 168 k-points, 960-point k-mesh for the density of states, spin-polarised): 2.8 min on 16 vCPUs (AMD EPYC)."]}}